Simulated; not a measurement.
{"property": "capture of carriers at a defect's level", "host": "Hf₀.₅Zr₀.₅O₂ in hafnia's polar orthorhombic form, with Hf and Zr in alternate (001) planes", "formula": "HfZrO4", "space_group": "Pc", "defect": "an interstitial H", "symbol": "H_i", "level": "(+1/0)", "series": ["Capture at the levels of H_i in Hf₀.₅Zr₀.₅O₂ in hafnia's polar orthorhombic form, with Hf and Zr in alternate (001) planes", "Capture at the (+1/0) level of H_i in Hf₀.₅Zr₀.₅O₂ in hafnia's polar orthorhombic form, with Hf and Zr in alternate (001) planes, alone and with a neighbouring defect", "Capture at the (+1/0) level of interstitials in Hf₀.₅Zr₀.₅O₂ in hafnia's polar orthorhombic form, with Hf and Zr in alternate (001) planes", "Capture at the (+1/0) level of interstitial H, in several hosts"], "method": "Every value is calculated by DFT, and not measured, in our plane-wave PAW DFT code. Each is under its method's name: the screened hybrid HSE06; DD-r²SCAN, which is r²SCAN with a share of 1/ε∞ = 0.205 of unscreened exact exchange; the middle-range hybrid HISS; or plain r²SCAN, whose gap is too narrow. The cell has 144 sites, on r²SCAN's lattice, with one mean-value k-point and smooth cutoffs centred on 510 eV (HSE06 and HISS) and 540 eV (DD-r²SCAN and r²SCAN). Each charge's start came from a search of many sites, shapes and spins in r²SCAN and HSE06, on an earlier build. HSE06 relaxed those starts. To find two states that a downhill path joins, one charge's structure is then given the other charge and relaxed. Each method relaxed both states at those spins, and followed each along the line through the minima, with closed shells kept unpolarised. Lower electronic states were searched for at both minima's structures, and not at the other points. The points take a looser SCF tolerance than the default, which moved a test's energy by under 0.2 meV. Where the carrier leaves its orbital on the defect, the difference of the two curves is extended as a straight line. Levels have Kumagai and Oba's correction (Phys. Rev. B 89, 195205), and count from that method's own band edges. The ions beyond the cell are added, as a second vibration that a point charge displaces, to the relaxation energies, Huang–Rhys factors, light, barriers and cross-sections. Cross-sections follow Alkauskas, Yan and Van de Walle (Phys. Rev. B 90, 075202), on each method's anharmonic curves. All take HSE06's electron–phonon coupling with the bands within 26 meV of the edge, uncorrected for the cell's charge, and a point charge's Sommerfeld factor at HSE06's harmonic mean mass. That analysis is by our own code. There is no spin–orbit coupling, dispersion term, vibrational entropy or narrowing of the gap by vibrations.", "lab_check": {"result": "This kind missed most of the marks that were set before it was compared with measurements. Only its levels passed. The figures are HSE06's, mostly for Si, Ge and GaN, and no gate oxide or silicon nitride was checked.", "levels": "Passed in HSE06 and DD-r²SCAN, and missed in the other two. 55 of 57 were found, and missed by 0.13 eV on average (10% of the gap), and by up to 0.67. DD-r²SCAN's missed by 0.13, HISS's by 0.18 and r²SCAN's by 0.28. Differences within a host missed by 0.14 eV, which is 90% of their mean size, though those over 0.2 eV had the right sign in 93% of pairs. The only three in oxides (Ga₂O₃ and ZnO) were all about 0.4 eV too shallow (34 to 71% of their depth). HSE06's gaps of GaN and AlN are 8% too narrow, and the other hybrids' 5 to 16% too wide. Oxides' gaps may be further off.", "relaxation_energies": "Missed. 20 were too large by 0.17 eV on average (53% of the measured mean), as an offset and not a factor, and the other hybrids' were larger still. In GaN about 0.07 eV of that comes from how the measured ones are defined. Changes within a host were good to 28%, and those over 0.1 eV had the right sign in 96% of pairs. Ten phonon energies were 37% too low, largely as they leave out the ions beyond the cell.", "light": "Missed. All 16 energies were too low, by 0.45 eV on average (17%; DD-r²SCAN's missed by 12% and HISS's by 11%) and by up to 1.3 in ZnO, though changes over 0.2 eV within a host all had the right sign. Ten widths in GaN were within 11% on average, but their order was unreliable.", "cross_sections": "Missed badly. 30 of 44 got a value. The 16 that release under three times their relaxation energy were off by a median factor of 10, and by up to 10⁵. The other 14 were off by a median factor of about 6,000, and by up to 10¹⁰ or more, nearly all too low, as were all 7 at attractive centres.", "barriers": "Missed. The cross-sections' own had a value for only 11, which missed by 0.02 eV on average, or as much as their size. Of the 16 classical barriers on the curves, 8 were under 0.1 eV, and the rest were 0.12 to 2.3 eV. So a high barrier or a small cross-section here doesn't show that the real capture is slow."}, "known_error": "A random sample, of 69 levels of 25 defects, was repeated in HSE06 in a cell about twice as large, at one k-point. In gaps over 2 eV the levels moved by 0.3% of the gap on average, the relaxation energies by 1.5% of their mean and the barriers by 5% of theirs. In narrower gaps those were 1.3%, 7% and 27%, the last mostly in a few cases. Cross-sections typically moved under twofold, but at worst by over 10⁵ (in Ge). By the later, fuller set of those repeats, about one in nine distances between the minima, and one in seven Huang–Rhys factors, moved by 10% or more. Searching 26 crossings in all coordinates changed their barriers by about 20% of their mean, and lowered 5 by over 0.1 eV. In a small cell, VASP's HSE06 repeated 172 sums of the two relaxation energies to 0.3% of their mean in the wider gaps, and to 0.5% in the narrower. In one more it ended in another electronic state, and was 55% higher. A barrier that rests on an extended curve is rough. Searching 61 defects again, with three times the random moves, found a lower state at 7 of their 183 stable charges (4%).", "definitions": "Q is the mass-weighted distance along the straight line from the higher charge's minimum (x = 0) to the lower's (x = 1). A charge's relaxation energy is its energy at the other's structure above its own minimum. Its phonon energy is from the cell's curvature along Q about that minimum, and its Huang–Rhys factor counts the phonons in its relaxation. A barrier on the curves is the least classical energy at which the two states meet, with the carrier at its band's edge. Tunnelling or a crossing off the line can make a real activation energy far lower, and a repulsive centre's field adds to it. Marcus's is (released − λ)²/4λ, for the mean relaxation energy λ, where the two are within twofold. A capture is inverted if it releases more than the final charge's relaxation energy. Light's energies are vertical ones, between the level and that band's edge. They're given where they lie in the gap and both charges keep the carrier on the defect, and don't show that it glows. A width is at half height, for a Gaussian. It takes one vibration along the line for all those in the cell, and so is narrower than they would give wherever soft and stiff ones both take part. A cross-section is for direct capture by many phonons alone, into one final structure, and is the coefficient over √(3kT/m), with the density-of-states mass. It leaves out capture through excited or hydrogen-like states, other vibrations, Auger capture and light, so a real one can be far larger. The carrier is taken to be in its band, though many oxides trap holes by themselves. A host's atom between the sites, with an empty site beside it, has sometimes just swung aside by about 1 Å, with its bonds whole. A small v is a vacancy.", "notes_with_values_in_HSE06_unless_they_name_another_method": ["In this host HSE06 traps a hole with no defect, about 0.35 eV from its band's edge. So a defect binds one only by as much as its level is deeper than that."], "band_gap_eV": {"HSE06": 5.62, "DD-r²SCAN": 6.33, "HISS": 6.49, "r²SCAN": 4.47}, "level_above_valence_band_eV": {"HSE06": 5.27, "DD-r²SCAN": 5.66, "HISS": 6.0, "r²SCAN": 4.4}, "distance_between_the_minima_u½Å": {"HSE06": 2.0, "DD-r²SCAN": 2.01, "HISS": 1.84, "r²SCAN": 1.94}, "longest_move_of_an_atom_Å": {"HSE06": 0.4, "DD-r²SCAN": 0.42, "HISS": 0.38, "r²SCAN": 0.43}, "part_of_each_relaxation_energy_from_ions_beyond_the_cell_eV": 0.29, "states": [{"charge": 1, "net_spin_μB": 0, "structure_in_HSE06": "One H lies between the sites, with 1 O at 0.97 Å.", "relaxation_energy_eV": {"HSE06": 1.21, "DD-r²SCAN": 1.29, "HISS": 1.21, "r²SCAN": 1.17}, "phonon_energy_meV": {"HSE06": 45, "DD-r²SCAN": 47, "HISS": 50, "r²SCAN": 46}, "Huang_Rhys_factor": {"HSE06": 24.0, "DD-r²SCAN": 25.0, "HISS": 22.0, "r²SCAN": 23.0}}, {"charge": 0, "net_spin_μB": 1, "structure_in_HSE06": "One H lies between the sites, with 1 O at 1.01 Å.", "relaxation_is_a_rough_one_from_an_extended_curve_in": "HSE06, DD-r²SCAN, HISS and r²SCAN", "relaxation_energy_eV": {"HSE06": 0.9, "DD-r²SCAN": 1.01, "HISS": 0.86, "r²SCAN": 1.02}, "phonon_energy_meV": {"HSE06": 42, "DD-r²SCAN": 45, "HISS": 46, "r²SCAN": 39}, "Huang_Rhys_factor": {"HSE06": 18.0, "DD-r²SCAN": 20.0, "HISS": 16.0, "r²SCAN": 22.0}}], "electron_capture": {"reaction": "H_i(+1) + e⁻ → H_i(0)", "centre": "attractive", "energy_released_eV": {"HSE06": 0.35, "DD-r²SCAN": 0.67, "HISS": 0.5, "r²SCAN": 0.07}, "barrier_rests_on_an_extended_curve_in": "HSE06, DD-r²SCAN, HISS and r²SCAN", "barrier_on_the_curves_eV": {"DD-r²SCAN": 0.03, "HISS": 0.05}, "Marcus's_barrier_eV": {"HSE06": 0.12, "DD-r²SCAN": 0.05, "HISS": 0.07, "r²SCAN": 0.24}, "absorbed_light_that_frees_the_carrier_eV": {"HSE06": 1.56, "DD-r²SCAN": 1.96, "HISS": 1.71, "r²SCAN": 1.24}, "doubts_on_the_cross_section": "A value over 2.4e-14 cm² passes what s-wave scattering allows at 300 K, so it only shows that the capture is very fast.", "direct_multiphonon_cross_section_at_300_K_cm²": {"HSE06": 1.6e-14, "DD-r²SCAN": 1.5e-13, "HISS": 7.5e-14, "r²SCAN": 7.2e-17}, "its_range_among_the_hybrids_in_decades": 1.0, "in_HSE06": {"coupling_eV_per_u½Å": 0.064, "coupling_taken_at": "H_i(0)", "Sommerfeld_factor_at_300_K": 9.2, "coefficient_at_300_K_cm³_per_s": 1.4e-07, "cross_section_cm²": {"150 K": 1.4e-14, "450 K": 1.9e-14}, "its_activation_energy_near_300_K_eV": 0.01}}, "hole_capture": {"reaction": "H_i(0) + h⁺ → H_i(+1)", "centre": "neutral", "energy_released_eV": {"HSE06": 5.27, "DD-r²SCAN": 5.66, "HISS": 6.0, "r²SCAN": 4.4}, "barrier_on_the_curves_eV": {"HSE06": "over 2.5", "DD-r²SCAN": "over 2.5", "HISS": "over 2.5"}, "Marcus's_barrier_eV": {"HSE06": "over 2.5", "DD-r²SCAN": "over 2.5", "HISS": "over 2.5", "r²SCAN": 2.49}, "emitted_light_eV": {"HSE06": 4.06, "DD-r²SCAN": 4.37, "HISS": 4.79, "r²SCAN": 3.23}, "its_width_at_0_K_eV": {"HSE06": 0.63, "DD-r²SCAN": 0.66, "HISS": 0.64, "r²SCAN": 0.65}, "doubts_on_the_cross_section": "In HSE06 the capture releases over three times its relaxation energy, where one vibration gives far too little, and other routes usually take over. The coupling along the line is very weak, as it is where symmetry forbids it, so other vibrations, or a band just past the edge, may carry the capture.", "direct_multiphonon_cross_section_at_300_K_cm²": {"HSE06": "under 1e-24", "DD-r²SCAN": "under 1e-24", "HISS": "under 1e-24", "r²SCAN": "under 1e-24"}, "in_HSE06": {"coupling_eV_per_u½Å": 0.0016, "coupling_taken_at": "H_i(0)", "Sommerfeld_factor_at_300_K": 1.0}}, "agreement_between_methods": {"the_level_lies": {"in the gap's upper half": "HSE06, DD-r²SCAN, HISS and r²SCAN"}, "the_lower_barrier_on_the_curves_is": {"the electron's": "HSE06, DD-r²SCAN, HISS and r²SCAN"}, "the_electron's_capture_is": {"not inverted": "HSE06, DD-r²SCAN, HISS and r²SCAN"}, "the_hole's_capture_is": {"inverted": "HSE06, DD-r²SCAN, HISS and r²SCAN"}, "range_of_λ_among_the_hybrids_as_percent_of_its_mean": 10}, "atoms_in_HSE06": {"orbital_that_takes_the_carrier": "By Löwdin's projections at x = 0.5 and one k-point, which can make like atoms differ, it has 45% on Zr2 (mostly d) and 5% on Zr4 (mostly d), and 7% on the half of the atoms that is furthest from the defect.", "bonds_and_near_distances_that_change_most_Å_from_+1_to_0": ["Zr2–H1 2.918 → 2.562", "Hf2–H1 2.707 → 2.409", "Zr1–H1 2.410 → 2.634", "Zr5–O7 2.301 → 2.140", "Zr2–O8 2.130 → 2.224", "Zr1–O1 2.337 → 2.266"], "columns": "atom | place at x = 0, in Å from the defect's middle | move to x = 1, in Å | moments at x = 0 and 1, in μB | Bader charges likewise", "nearest_atoms": ["H1 | 0.00 0.00 0.00 | -0.29 0.05 0.28 | 0.00 0.07 | 0.58 0.44", "O1 | -0.73 0.56 -0.31 | -0.03 0.08 -0.08 | 0.00 0.07 | -1.33 -1.32", "O2 | 1.07 -1.37 -0.94 | 0.03 -0.01 -0.01 | 0.00 0.01 | -1.40 -1.40", "O3 | 1.79 1.28 -0.38 | 0.02 0.01 -0.01 | 0.00 0.00 | -1.38 -1.38", "Zr1 | -0.26 -0.48 -2.35 | 0.01 0.02 0.04 | 0.00 0.02 | 2.72 2.73", "Hf1 | 0.12 2.43 0.36 | 0.01 0.01 -0.01 | 0.00 0.01 | 2.77 2.77", "O4 | 1.31 -1.40 1.57 | 0.04 -0.07 0.00 | 0.00 0.03 | -1.39 -1.40", "O5 | -1.53 -1.73 -0.96 | 0.01 0.01 0.02 | 0.00 0.01 | -1.39 -1.40", "O6 | 0.59 1.29 2.12 | 0.02 0.04 -0.01 | 0.00 0.02 | -1.37 -1.38", "O7 | -1.31 -1.77 1.57 | -0.11 -0.17 0.04 | 0.00 0.05 | -1.39 -1.41", "Hf2 | -2.64 -0.47 0.35 | 0.01 0.00 0.02 | 0.00 0.07 | 2.78 2.75", "Hf3 | 0.06 -2.79 0.32 | 0.00 0.04 0.01 | 0.00 0.06 | 2.78 2.75", "Zr2 | -0.28 -0.40 2.88 | -0.01 -0.04 -0.09 | 0.00 0.41 | 2.74 2.44", "Zr3 | 2.37 2.26 2.87 | -0.01 0.00 -0.01 | 0.00 0.02 | 2.75 2.73", "Zr4 | -2.90 2.26 2.87 | 0.00 -0.01 0.00 | 0.00 0.02 | 2.75 2.73", "O8 | -0.84 0.60 4.67 | -0.03 0.03 -0.02 | 0.00 0.01 | -1.38 -1.38", "Zr5 | -2.90 -2.80 2.88 | -0.01 -0.01 0.00 | 0.00 0.02 | 2.75 2.74"]}, "curves_in_HSE06": {"columns": "x | Q in u½Å | the cell's energy in eV above its own minimum, of H_i(+1) | of H_i(0). Brackets mark a point that the curve leaves out, as one charge's electrons are changing their state there or before it, and a dash one that wasn't obtained.", "points": ["-1.46 | -2.93 | 2.568 | (2.748)", "-1.08 | -2.16 | 1.397 | (1.599)", "-0.73 | -1.47 | 0.622 | (0.841)", "-0.39 | -0.78 | 0.165 | (0.397)", "0.00 | 0.00 | 0.000 | (0.235)", "0.25 | 0.50 | 0.058 | (0.246)", "0.50 | 1.00 | 0.226 | 0.155", "0.75 | 1.50 | 0.509 | 0.047", "1.00 | 2.00 | 0.926 | 0.000", "1.45 | 2.91 | 2.085 | 0.198", "1.77 | 3.55 | 3.241 | 0.611", "2.15 | 4.31 | 4.901 | 1.396", "2.57 | 5.14 | 6.939 | 2.594"]}, "host_crystal": {"primitive_cell_Å": ["0.0000 5.0511 0.0000", "-0.0077 0.0000 5.0781", "5.2654 0.0000 -0.0080"], "supercell_matrix": [[-2, 1, -1], [1, -2, -1], [-1, -2, 1]], "nearest_image_Å": 12.5, "means_over_directions_in_r²SCAN": {"optical_permittivity": 4.88, "static_permittivity": 23.6, "mean_longitudinal_optical_phonon_meV": 83}, "masses_of_one_band_and_valley_in_HSE06": {"electron": {"density_of_states": 1.8, "harmonic_mean": 1.8}, "hole": {"density_of_states": 2.5, "harmonic_mean": 1.7}}}, "notes_on_the_results": {"notes_with_values_in_HSE06_unless_they_name_another_method": ["H_i(0) is never the lowest charge (a negative U), by at least 1.25 eV: +1 and -1 are equal at 4.02 eV from the valence band's edge."]}, "run_times": ["HSE06 relaxation and search for lower electronic states in our DFT code, 3 runs (145 atoms): 27 to 35 s each on one H200.", "HSE06 in our DFT code: both charges' relaxations, the points of both curves, and the searches for lower electronic states (145 atoms): 196 s on one H200.", "HSE06 relaxation of the perfect supercell, and band edges in the primitive cell, in our DFT code (144 atoms): 24 s on one H200.", "HSE06 electron–phonon couplings with the band edges in our DFT code (145 atoms): 95 s on one H200.", "DD-r²SCAN in our DFT code: both charges' relaxations, the points of both curves, and the searches for lower electronic states (145 atoms): 314 s on one H200.", "DD-r²SCAN relaxation of the perfect supercell, and band edges in the primitive cell, in our DFT code (144 atoms): 24 s on one H200.", "HISS in our DFT code: both charges' relaxations, the points of both curves, and the searches for lower electronic states (145 atoms): 260 s on one H200.", "HISS relaxation of the perfect supercell, and band edges in the primitive cell, in our DFT code (144 atoms): 34 s on one H200.", "r²SCAN in our DFT code: both charges' relaxations, the points of both curves, and the searches for lower electronic states (145 atoms): 982 s on 32 vCPUs (AMD EPYC).", "r²SCAN relaxation of the perfect supercell, and band edges in the primitive cell, in our DFT code (144 atoms): 17 s on 32 vCPUs (AMD EPYC)."]}